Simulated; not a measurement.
{"formula": "La2NiCu3Sb4", "space_group": "P-4m2", "property": "orbital make-up of the electronic states", "method": {"name": "r²SCAN, with Löwdin's projections of the states", "program": "our DFT code", "known_error": "In our tests on 61 crystals, our DFT code and VASP agreed within 0.05 eV on a centre and 1 point on a share nine times in ten, but another choice of orbitals often changes a share by 10 to 60% of itself, and typically moves a centre by 0.1 eV, or by 0.3 for an early metal's d and 0.7 for a metal's p."}, "notes": ["Our DFT code projects the states on free atoms' orbitals, made orthogonal by Löwdin's method, and our own script averages over energy, so counts and shares are approximate.", "A shell's centre is the mean energy of the middle 80% of its filled states, over all its element's atoms, and its marks are the means around their 10% and 90% points. Its count includes its share of the bonds, so a formally empty shell has one too.", "Energies are from the Fermi level, and states are counted down to −12 eV, or −17 for La 5d, Sb 5s and Sb 5p. A shell may have gaps between its marks, so its centre is a mean and needn't be a level. Weight in a distant band can pull a mark far out, and the centre too.", "Densities of states are of both spins, and are converged to about 5%, except beside narrow peaks and in dips. Those at the Fermi level are averaged over about 0.1 eV, so beside a steep edge they take in its tail.", "The rest of the states lies in shells that aren't named, such as most elements' outer s, or in no orbital, as between the atoms. Most metals' empty p shells aren't projected on, so their neighbours' counts and shares take in part of that weight.", "The d shell of La is wide enough to take in part of the neighbours' states, so its weight in the filled states and at the Fermi level can be too high.", "The f shell of La is empty in the free atom, so its count is mixed in from other states, and its weight in the filled states and at the Fermi level depends much on the projection.", "These states are calculated without spin–orbit coupling, which would split Sb 5p."], "structure": {"cell": {"a": 4.568, "c": 10.299}, "sites": [["La", "2g", 0, 0.5, 0.2324], ["Ni", "1a", 0, 0, 0], ["Cu", "1b", 0.5, 0.5, 0], ["Cu", "2g", 0, 0.5, 0.6312], ["Sb", "1c", 0.5, 0.5, 0.5], ["Sb", "1d", 0, 0, 0.5], ["Sb", "2g", 0, 0.5, 0.8763]], "relaxed_in": "r²SCAN", "starting_structure": "a calculated one from the Alexandria database"}, "values": {"filled_shells": {"La 5d": {"electrons_per_atom": 2.2, "centre_eV": -2.94, "lower_mark_eV": null, "upper_mark_eV": -0.6}, "La 4f": {"electrons_per_atom": 0.2, "centre_eV": -1.67, "lower_mark_eV": -4.8, "upper_mark_eV": -0.2}, "Ni 3d": {"electrons_per_atom": 9.0, "centre_eV": -1.6, "lower_mark_eV": -3.0, "upper_mark_eV": -0.8}, "Cu 3d": {"electrons_per_atom": 9.7, "centre_eV": -3.72, "lower_mark_eV": -4.6, "upper_mark_eV": -2.6}, "Sb 5s": {"electrons_per_atom": 1.6, "centre_eV": -10.06, "lower_mark_eV": -11.7, "upper_mark_eV": -4.4}, "Sb 5p": {"electrons_per_atom": 3.7, "centre_eV": -3.78, "lower_mark_eV": -6.2, "upper_mark_eV": -1.1}}, "states_at_the_fermi_level_per_eV_per_atom": 0.24, "mean_states_per_eV_per_atom_in_ranges_from_the_fermi_level": {"−1.5 to 0 eV": 0.63, "−0.3 to 0 eV": 0.29, "0 to 0.3 eV": 0.22, "0 to 1.5 eV": 0.62}, "shares_at_the_fermi_level_percent": {"Sb 5p": 39, "La 5d": 17, "Ni 3d": 13, "La 4f": 8, "Cu 3d": 8, "Sb 5s": 5, "the rest": 10}, "states_at_the_fermi_level_per_eV_per_atom_of_its_element": {"La 5d": 0.2, "La 4f": 0.1, "Ni 3d": 0.3, "Cu 3d": 0.063, "Sb 5s": 0.028, "Sb 5p": 0.24}}, "ground_state": {"method": "r²SCAN", "program": "our DFT code", "energy_above_hull_meV_per_atom": 86, "magnetic_order": "none"}, "notes_on_the_results": {"notes": ["Part of La 5d lies far down, among the s bands, which pull its lower mark down to −8.3 eV, so that isn't given as a value.", "Within 1.5 eV of the Fermi level the density of states, per eV and atom and averaged over about 0.1 eV, is highest (2.01) at the upper end of that range. Within 1.5 eV of the Fermi level it is lowest (0.20) at +0.25 eV."]}, "run_times": {"this_property": ["Our DFT code, r²SCAN single point with density of states (10 atoms, 256 k-points, 1,575-point k-mesh for the density of states): 30 s on 16 vCPUs (AMD EPYC)."]}}